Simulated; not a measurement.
{"formula": "Rb2NaYbBr6", "space_group": "Fm-3m", "property": "effective masses", "method": {"name": "r²SCAN+rVV10 without spin–orbit coupling or phonons, as the bare bands' conductivity masses, averaged over each edge's carriers at 300 K", "program": "The DFT code and BoltzTraP2 26.3.1"}, "notes": ["The distance to the next band is the least at one k-point, among the states within 0.1 eV of the edge.", "The masses are averaged over magnetic domains.", "Spin–orbit coupling on its heavy atoms can change the masses markedly.", "The moments are held in their order, which a real crystal may have lost at 300 K. Another order, even of nearly the same energy, can halve or double a heavy mass.", "The remaining notes are on the crystal's structure and ground state.", "r²SCAN binds trivalent Yb too weakly, by about 0.6 eV for each Yb atom beyond its usual error, and divalent YbCl₂ by 0.4, in our tests against measurement. It also puts Yb's filled 4f levels too high, which narrows the gap of a compound of divalent Yb or closes it.", "Beside the open 4f shell of trivalent Ce, Eu or Yb, the gap in r²SCAN+rVV10 usually opens at the 4f levels, and was 4 to 8 times too narrow in our tests on five oxides.", "r²SCAN+rVV10 can choose the wrong magnetic order, or give one to a crystal that really has none."], "caution": "Some of these results are doubtful; see the notes after them.", "values": {"electron_mass_mₑ": 35, "electron_density_of_states_mass_mₑ": 9.0, "effective_density_of_conduction_states_at_300_K_per_cm3": 6.8e+20, "distance_to_the_next_conduction_band_of_its_spin_eV": 4.51, "hole_mass_mₑ": 1.9, "hole_density_of_states_mass_mₑ": 5.6, "effective_density_of_valence_states_at_300_K_per_cm3": 3.3e+20, "distance_to_the_next_valence_band_of_its_spin_eV": 0.0}, "structure": {"cell": {"a": 11.064}, "sites": [["Rb", "8c", 0.25, 0.25, 0.25], ["Na", "4a", 0, 0, 0], ["Yb", "4b", 0.5, 0.5, 0.5], ["Br", "24e", 0.2537, 0, 0]], "relaxed_in": "r²SCAN+rVV10", "starting_structure": "a guess, made by putting other elements into another crystal's structure, and relaxing or resizing it with learned potentials"}, "ground_state": {"method": "r²SCAN+rVV10", "program": "dft", "energy_above_hull_meV_per_atom": 14, "magnetic_order": "antiferromagnetic"}, "notes_on_the_results": {"notes": ["HSE06 puts a band edge in another valley, so the masses may differ from these.", "The gap of these bands, 0.29 eV, is well under HSE06's, 2.64, so their edges may be other states than the real ones, or have other shapes.", "The magnetic cell is twice as large as the crystal's primitive cell. That folds the bands, so the next band can be the same one, brought from another wavevector.", "The remaining notes are on the crystal's structure and ground state.", "A distortion to a lower symmetry strains the crystal by up to 1.1% and shifts atoms by up to 0.01 Å, which is averaged out in the structure that is given."], "on_the_method": {"known_error": "We have no test on magnets or on bands as narrow as its electrons', whose masses depend strongly on the functional, and whose real carriers often hop as small polarons."}}, "run_times": {"this_property": ["r²SCAN+rVV10 single point with band energies, 6 runs (20 atoms, 64 k-points, spin-polarised): from 17 s (bands at 16 k-points) to 2.5 min (bands at 320 k-points) on 16 vCPUs, summing to 7.6 min.", "BoltzTraP2, band interpolation and Boltzmann transport (20 atoms, 26 bands, 452 irreducible k-points): 13 s on 4 vCPUs (Intel Xeon).", "Together these used 2.0 vCPU-hours."]}}